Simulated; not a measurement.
{"formula": "AuAl", "space_group": "Pnma", "property": "Mössbauer parameters", "of": {"nucleus": "197Au"}, "method": {"name": "r²SCAN", "program": "dft", "known_error": "Those of linear gold(I) were 11 to 38% too small, and those of square-planar gold(III) up to 1.9 mm/s off, most of all where the measured one is near zero."}, "notes": ["Spin–orbit coupling is left out, which can move the gradients at and beside Au. In our tests it moved some heavy elements' by next to nothing, and Bi's in Bi₂Se₃ by over half.", "The line was fitted to shifts from −1.47 to +2.45 mm/s, so one outside that range may be further off."], "structure": {"cell": {"a": 6.195, "b": 3.568, "c": 6.247}, "sites": [["Au", "4c", 0.0076, 0.25, 0.1875], ["Al", "4c", 0.1767, 0.25, 0.5737]], "relaxed_in": "r²SCAN", "starting_structure": "a calculated one from the Alexandria database"}, "values": {"sites": {"Au": {"isomer_shift_mm_per_s": null, "quadrupole_splitting_mm_per_s": -1.63, "Vzz_1e21_V_per_m2": -15.2, "asymmetry": 0.28, "Vzz_axis": "along c"}}}, "ground_state": {"method": "r²SCAN", "program": "dft", "energy_above_hull_meV_per_atom": 5, "magnetic_order": "none"}, "notes_on_the_results": {"notes": ["The parameters are for atoms at rest. Velocities are for the γ ray of 77.3 keV. The splitting has the sign of eQVzz, for the ground level's tabulated quadrupole moment Q of +547 mb (Stone, IAEA, INDC(NDS)-0833, 2021).", "At Au the isomer shift comes out as +3.95 mm/s.", "By Löwdin's projections in the DFT code, Au's d orbitals hold 9.57 electrons, and dxy + dx²−y² − (dxz + dyz)/2 − dz² is +0.03, with z along the axis of Vzz. These counts move charge from anions to cations, so they compare only between sites with like neighbours, and to about 0.03 electron. A positive imbalance makes Vzz more positive, but uneven p orbitals, which aren't counted, often outweigh it.", "The isomer shift is against a source in Pt, from the density at the nucleus by a straight line that is fitted to the measured shifts of 12 sites. It misses those by nearly a fifth of their range, so the shift isn't given as a value."]}, "run_times": {"this_property": ["r²SCAN single point with electric field gradients (8 atoms, 2,904 k-points): 65 s on 4 vCPUs (Intel Xeon).", "r²SCAN single point with electric field gradients on a coarser k-mesh as a check (8 atoms, 1,260 k-points): 55 s on 4 vCPUs (Intel Xeon).", "r²SCAN single point (8 atoms, 648 k-points): 21 s on 4 vCPUs (AMD EPYC).", "Together these used 9.4 vCPU-minutes."]}}